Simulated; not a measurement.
{"formula": "CdAs2", "space_group": "I4_122", "property": "lattice thermal conductivity", "of": {"temperature_K": 300}, "method": {"name": "the phonons' Boltzmann equation with three-phonon, four-phonon and isotope scattering, and wave-like tunnelling between branches, on forces from r²SCAN+rVV10", "program": "The DFT code, phono3py 4.13 and FourPhonon 1.3, with our own scripts for the force constants", "known_error": "In our test of r²SCAN near 300 K on 44 crystals that are bonded in three dimensions, it lay typically 13% above single crystals' measured values and 50% above polycrystals', and one in ten was off by a factor of 2."}, "notes": ["The conductivity is a mean over directions, for the perfect lattice as it is at 0 K, whether or not that survives to this temperature.", "The force constants were fitted to the forces in 156 randomly displaced supercells, with Born charges found by perturbation theory with r²SCAN.", "The strongest bonds set the cubic forces' share, which says little of a loosely held atom.", "The carriers' medians are weighted by the heat that each mode carries, and that of the free path needn't be the product of the other two. These medians follow whichever modes still carry the heat, so more scattering can raise them.", "The carriers' speed along a direction is only its part that way, and the figures that name no direction are of the mean.", "Branches are counted from the lowest at each wavevector.", "The phonons' mesh has 2,106 wavevectors, and a listed mode's share of the heat is that of all its equivalent wavevectors together. The modes nearest Γ also stand for the longer waves that the mesh misses, so their shares, and those of the lowest frequencies, depend on the mesh.", "Tunnelling between branches is in the conductivity, and is left out of the shares of the heat and of the medians. Tunnelling isn't calculated again for any figure in grains, with one isotope or without four-phonon scattering.", "The grains' walls are taken to scatter every phonon.", "Wavevectors q are in the reciprocal axes of the conventional cell."], "caution": "The crystal's structure or ground state is in some doubt; see the notes after the results.", "structure": {"cell": {"a": 7.98, "c": 4.693}, "sites": [["Cd", "4a", 0, 0, 0], ["As", "8f", 0.4397, 0.25, 0.125]], "relaxed_in": "r²SCAN+rVV10", "starting_structure": "a calculated one from the Materials Project"}, "values": {"conductivity_W_per_m_K": 3.6, "conductivity_by_axis_W_per_m_K": {"a": 2.7, "b": 2.7, "c": 5.5}, "isotopically_pure_conductivity_W_per_m_K": 3.7, "conductivity_in_100_nm_grains_W_per_m_K": 2.2, "lattice_thermal_diffusivity_mm2_per_s": 2.3, "isochoric_heat_capacity_MJ_per_m3_K": 1.58, "heat_carriers": {"median_free_path_nm": 65, "median_speed_km_per_s": 1.9, "median_lifetime_ps": 29, "percent_of_heat_capacity_that_carries_half_the_heat": 0.78}, "heat_carriers_along_the_best_direction": {"median_speed_km_per_s": 1.7, "median_lifetime_ps": 17, "percent_of_heat_capacity_that_carries_half_the_heat": 0.86}, "heat_carriers_along_the_worst_direction": {"median_speed_km_per_s": 1.5, "median_lifetime_ps": 40, "percent_of_heat_capacity_that_carries_half_the_heat": 0.24}, "frequency_below_which_heat_is_carried_cm-1": {"50%": 29, "90%": 94}, "percent_of_heat_by_frequency_cm-1": {"0 to 20": 30, "20 to 40": 32, "40 to 60": 14, "60 to 80": 8, "80 to 100": 8, "100 to 120": 5, "over 120": 3}, "percent_of_heat_by_branch": {"1": 30, "2": 26, "3": 20, "4": 3, "5": 4, "6": 4, "7 to 18": 12}, "modes_that_carry_the_most_heat": [{"branch": 1, "at": "q = (1/9, 0, 1/13)", "equivalent_wavevectors": 8, "frequency_cm-1": 13, "speed_km_per_s": 1.9, "lifetime_ps": 290, "percent_of_heat": 5.2}, {"branch": 3, "at": "q = (1/9, 0, 0)", "equivalent_wavevectors": 4, "frequency_cm-1": 14, "speed_km_per_s": 3.0, "lifetime_ps": 160, "percent_of_heat": 3.7}, {"branch": 1, "at": "q = (1/9, 0, 0)", "equivalent_wavevectors": 4, "frequency_cm-1": 11, "speed_km_per_s": 2.3, "lifetime_ps": 250, "percent_of_heat": 3.1}, {"branch": 3, "at": "q = (1/9, 0, 1/13)", "equivalent_wavevectors": 8, "frequency_cm-1": 29, "speed_km_per_s": 3.9, "lifetime_ps": 38, "percent_of_heat": 2.8}, {"branch": 2, "at": "q = (1/9, 1/9, 1/13)", "equivalent_wavevectors": 8, "frequency_cm-1": 17, "speed_km_per_s": 1.9, "lifetime_ps": 150, "percent_of_heat": 2.4}, {"branch": 2, "at": "q = (1/9, 0, 1/13)", "equivalent_wavevectors": 8, "frequency_cm-1": 17, "speed_km_per_s": 2.3, "lifetime_ps": 90, "percent_of_heat": 2.2}, {"branch": 3, "at": "q = (0, 0, 1/13)", "equivalent_wavevectors": 2, "frequency_cm-1": 22, "speed_km_per_s": 4.0, "lifetime_ps": 77, "percent_of_heat": 2.0}, {"branch": 1, "at": "q = (2/9, 1/9, 0)", "equivalent_wavevectors": 8, "frequency_cm-1": 16, "speed_km_per_s": 2.5, "lifetime_ps": 88, "percent_of_heat": 1.9}], "heat_capacity_weighted_anharmonic_linewidth_percent_of_frequency": 1.8, "cubic_forces_at_classical_thermal_displacements_percent_of_harmonic": 17, "four_phonon_percent_of_heat_carrying_phonons_scattering": 12, "tunnelling_percent_of_conductivity": 3}, "ground_state": {"method": "r²SCAN+rVV10", "program": "dft", "energy_above_hull_meV_per_atom": 0, "magnetic_order": "none"}, "notes_on_the_results": {"notes": ["The conductivity would be 13% higher without four-phonon scattering, and unchanged in the relaxation-time approximation.", "Our own correction for the longest sound waves, which phono3py's mesh samples poorly, gives 12% of the conductivity.", "A separate calculation of its harmonic spectrum, by frozen waves, found no imaginary mode at its own wavevectors.", "The remaining notes are on the crystal's structure and ground state.", "At its size, the gap in r²SCAN+rVV10 is typically 20 to 40% too narrow, by our tests, and can be under half the real one."]}, "run_times": {"this_property": ["Drawing of randomly displaced supercells: 1 s on 4 vCPUs (Intel Xeon).", "r²SCAN+rVV10 single point, 116 runs: from 22 s (18 atoms, 12 k-points) to 4.1 min (30 atoms, 2×2×2 k-mesh) on 4 vCPUs, summing to 2.0 h.", "r²SCAN+rVV10 single point, 44 runs: from 12 s (18 atoms, 36 k-points) to 67 s (30 atoms, 12 k-points) on 16 vCPUs, summing to 20 min.", "r²SCAN DFPT permittivity and Born charges with their ground state (6 atoms, 160 k-points, 1,440-point k-mesh for the field's response in a reduced basis): 8.9 min on 4 vCPUs (AMD EPYC).", "phono3py and FourPhonon, phonon Boltzmann transport with three-phonon scattering and randomly sampled four-phonon processes, after a fit of force constants to given forces (6 atoms, 2,106 three-phonon q-points): 3.8 min on 16 vCPUs (Intel Xeon).", "Together these used 15 vCPU-hours."]}}